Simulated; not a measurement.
{"formula": "MgZn(TeO3)2", "space_group": "C2/c", "property": "elastic stiffness", "method": {"name": "r²SCAN, from the stresses under small strains with the atoms relaxed, at 0 K", "program": "dft", "known_error": "In our tests of r²SCAN on semiconductors and insulators without moments, the bulk modulus was typically 6% from the measured one (167 crystals), and the shear modulus 4%, mostly too high (57)."}, "notes": ["The values leave out spin–orbit coupling.", "The remaining notes are on the crystal's structure and ground state.", "The gap in r²SCAN is typically 20 to 30% too narrow, by our tests."], "caution": "Some of these results are doubtful; see the notes after them.", "structure": {"cell": {"a": 9.664, "b": 9.649, "c": 6.792, "beta": 114.84}, "sites": [["Mg", "4e", 0, 0.0576, 0.25], ["Zn", "4e", 0, 0.7427, 0.25], ["Te", "8f", 0.1893, 0.369, 0.2769], ["O", "8f", 0.0962, 0.1064, 0.6431], ["O", "8f", 0.1311, 0.3731, 0.9784], ["O", "8f", 0.1833, 0.1751, 0.3057]], "relaxed_in": "r²SCAN", "starting_structure": "a calculated one from the Alexandria database"}, "values": {"bulk_modulus_GPa": null, "shear_modulus_GPa": null, "young_modulus_GPa": null, "poisson_ratio": null, "elastically_stable": null, "elastic_constants_GPa": null, "density_g_per_cm3": 5.1}, "ground_state": {"method": "r²SCAN", "program": "dft", "energy_above_hull_meV_per_atom": 81, "magnetic_order": "none"}, "notes_on_the_results": {"notes": ["A strain of about 1% moves atoms by up to 0.19 Å, too far for the stresses to be taken as linear in it, so there are no reliable elastic constants. The crystal is very soft along that motion, or unstable. Atoms of the site Mg move furthest, one of them roughly along [102], under the strain ε₅ = −1.5%, ε₆ = +1.5% (x along a and y in the plane of a and b).", "A linear fit to the stresses all the same gives, in GPa, C₁₁ = 91.9, C₁₂ = 30.6, C₁₃ = 18.9, C₂₂ = 104, C₂₃ = 40.3, C₃₃ = 82.4, C₄₄ = −35.4, C₅₅ = 34.1, C₆₆ = −40.8, C₁₅ = −4.0, C₂₅ = −5.0, C₃₅ = 20.3, C₄₆ = 66.6 (atoms relaxed under strains of about 1%, x along a and y in the plane of a and b). By those the crystal would be mechanically unstable, but such a fit can't show that it is. These numbers may be far off, and don't count as results."]}, "run_times": {"this_property": ["r²SCAN relaxation in a fixed cell for the elastic constants, 8 runs (20 atoms, 60 k-points): from 17 s (7 steps) to 65 s (8 steps) on 16 vCPUs (Intel Xeon), summing to 4.4 min."]}}